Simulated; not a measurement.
{"material": "amorphous Al₀.₅Si₀.₅O₁.₂₇N₀.₃₂ on monolayer MoSe₂", "family": "amorphous insulators on monolayer channels", "design": {"channel": "MoSe2", "host": "Si", "guest": "Al", "share": 0.5, "nitrogen": 0.2}, "what": "one periodic stack of amorphous Al₀.₅Si₀.₅O₁.₂₇N₀.₃₂ and monolayer MoSe₂, with two interfaces", "formula": "Al28Mo12H8N18O75Se24Si28", "method": "A stack is periodic, with one perfect trigonal prismatic sheet of 12 formula units between the two faces of a film of the insulator. The film was melted and quenched alone by the learned potential PET-MAD, with every mass set to 25 u, and four hydrogens on each face, which extra anions balance (two H₂O in an oxide). Restraints kept it within 21 Å, the anions apart, and each hydrogen on an anion near its face. That potential, with D3's dispersion, laid the sheet on the film and set the stack's height. Then r²SCAN+rVV10 relaxed its atoms for up to about eight steps at Γ, and r²SCAN at one other k-point lined up the sheet and the film's middle by the potentials at their atoms. The insulator's edges are medians over 6 cells of the glass alone, which PET-MAD quenched and r²SCAN relaxed. They are from PBE0 with 1/ε∞ of exact exchange, in one snapshot of PET-MAD's zero-point and 300 K vibrations. The sheet is cut from the 2H crystal, as r²SCAN+rVV10 relaxes that. Its edges are the free sheet's in HSE06, each moved as spin–orbit coupling moves r²SCAN's. The code is our DFT code, but for the crystal, the spin–orbit shifts and the glass's ε∞, which are VASP's.", "check_against_measurements": {"summary": "This method failed its check, against 20 barriers for holes by photoemission on MoS₂ and WS₂ of one or more layers. A change of insulator was 1.31 eV off (root mean square), where 0.5 was allowed and predicting no change gives 1.28. The values were 1.0 eV off, and the worst, one each of TiO₂ and ZnO, 2.5 eV. Three changes of channel on silica were 0.95 eV off, against 0.57. Six conduction edges by internal photoemission were from 0.4 eV too low to 1.4 eV too high. These figures are from before hydrogen was tethered to the anions in the melt. The channel's gap, which the barrier for electrons subtracts, is unchecked, as are the density, the permittivity and the bonds.", "properties": {}}, "caveats": ["The barriers rest on the dipoles of the film's faces, which the potential and the assumed amount of hydrogen set, and the standard errors leave that out. The potential feels no long-range field, and nothing keeps a film unpolarised. So a stack's barriers are for the film's middle, between faces whose own can differ by 2 eV. An insulator that is grown on a sheet may meet it quite differently, and its screening of the sheet's gap isn't included.", "A stack has a gap if r²SCAN gives it over 0.3 eV at its one k-point. The others are averaged in, and the mean is unsound if they are the majority.", "By our own rule, a cell is partly crystallised if its cations' strongest Bragg peak is over half a perfect crystal's. Glassy ones have 0.15 to 0.4 of it, and some lie between.", "The hybrid's gaps of these glasses can miss those of real films by about 2 eV either way. Silica's is 9.9 eV against a measured 8.9 (Afanas'ev and Stesmans, 2000).", "The quick quench leaves defects in some films, such as molecules of water, or silicon with under four anions."], "this_stack": {"electron_barrier_ev": 3.022, "hole_barrier_ev": 2.07, "r2scan_gap_at_one_k_point_ev": 1.413}, "mean_of_all_stacks": {"electron_barrier_ev": 1.979, "hole_barrier_ev": 3.114, "percent_with_a_gap": 93.75}, "partly_crystallised": false, "strongest_bragg_peak_of_the_cations": 0.181, "closest_pair_across_without_hydrogen": {"atoms": "Se–Al", "angstrom": 2.58}, "hydrogens_on_no_anion": 0, "oxygens_with_two_or_more_hydrogens": 0, "silicons_with_under_four_anions": 1, "quench_ps": 14.1, "structure_from_learned_potential": {"lattice_angstrom": [[11.46, 0.0, 0.0], [-5.73, 9.924, 0.0], [0.0, 0.0, 26.452]], "sites_fractional": [["Mo", 0.1783, 0.6498, 0.0589], ["Se", 0.8462, 0.3177, 0.9961], ["Se", 0.8461, 0.3177, 0.1218], ["Mo", 0.3451, 0.9821, 0.059], ["Se", 0.012, 0.6499, 0.9959], ["Se", 0.0098, 0.6486, 0.1205], ["Mo", 0.1799, 0.1507, 0.0581], ["Se", 0.8464, 0.8164, 0.9966], ["Se", 0.8467, 0.8184, 0.1214], ["Mo", 0.3455, 0.4834, 0.0599], ["Se", 0.0125, 0.1517, 0.9956], ["Se", 0.014, 0.1507, 0.1205], ["Mo", 0.5111, 0.8158, 0.0588], ["Se", 0.1802, 0.4839, 0.9969], ["Se", 0.178, 0.4839, 0.1221], ["Mo", 0.5132, 0.3185, 0.0597], ["Se", 0.18, 0.9834, 0.9958], ["Se", 0.1782, 0.9835, 0.1205], ["Mo", 0.6793, 0.6506, 0.0595], ["Se", 0.3478, 0.3186, 0.9966], ["Se", 0.3447, 0.3158, 0.1217], ["Mo", 0.8464, 0.984, 0.0584], ["Se", 0.5113, 0.6483, 0.9973], ["Se", 0.5123, 0.6514, 0.1222], ["Mo", 0.681, 0.1514, 0.0591], ["Se", 0.3448, 0.8162, 0.9959], ["Se", 0.3449, 0.8158, 0.1212], ["Mo", 0.8441, 0.483, 0.0585], ["Se", 0.5129, 0.1507, 0.9967], ["Se", 0.5137, 0.1488, 0.1212], ["Mo", 0.0124, 0.8169, 0.0586], ["Se", 0.6774, 0.4837, 0.9964], ["Se", 0.6795, 0.4845, 0.1219], ["Mo", 0.0124, 0.3175, 0.0589], ["Se", 0.6777, 0.9845, 0.9971], ["Se", 0.6787, 0.9824, 0.1203], ["N", 0.6224, 0.4644, 0.6926], ["Si", 0.8072, 0.1251, 0.4519], ["Al", 0.3302, 0.7938, 0.6948], ["O", 0.4972, 0.5544, 0.5132], ["O", 0.1543, 0.7869, 0.2144], ["Al", 0.3191, 0.8935, 0.3669], ["O", 0.4961, 0.9591, 0.3454], ["O", 0.8037, 0.3301, 0.5537], ["O", 0.9325, 0.2742, 0.4455], ["N", 0.5891, 0.7279, 0.8016], ["O", 0.0153, 0.864, 0.5598], ["O", 0.9165, 0.6438, 0.6658], ["Si", 0.4959, 0.7038, 0.7486], ["Si", 0.1778, 0.614, 0.517], ["Si", 0.0099, 0.0185, 0.8314], ["Si", 0.9317, 0.4556, 0.5779], ["O", 0.1442, 0.773, 0.6157], ["N", 0.5259, 0.8987, 0.8531], ["Al", 0.5019, 0.7207, 0.8682], ["Si", 0.2355, 0.1666, 0.7579], ["O", 0.0042, 0.1428, 0.8566], ["O", 0.0785, 0.492, 0.5529], ["Si", 0.7423, 0.833, 0.3256], ["O", 0.0931, 0.424, 0.723], ["O", 0.6169, 0.2165, 0.6578], ["Si", 0.2164, 0.929, 0.2479], ["O", 0.1216, 0.7515, 0.4008], ["Al", 0.9524, 0.2528, 0.8751], ["Si", 0.6376, 0.1059, 0.3554], ["N", 0.0796, 0.0446, 0.7724], ["O", 0.4651, 0.3252, 0.3056], ["O", 0.3913, 0.7385, 0.647], ["O", 0.3402, 0.2451, 0.5284], ["O", 0.5215, 0.1595, 0.8584], ["N", 0.8328, 0.0867, 0.223], ["O", 0.1897, 0.1206, 0.441], ["O", 0.5508, 0.2041, 0.7604], ["Al", 0.7972, 0.5701, 0.7109], ["O", 0.8163, 0.4207, 0.7273], ["O", 0.8544, 0.0177, 0.4411], ["Al", 0.2349, 0.5344, 0.3132], ["Si", 0.3986, 0.2, 0.5732], ["O", 0.6618, 0.5668, 0.5917], ["O", 0.3742, 0.9622, 0.6709], ["O", 0.7305, 0.0869, 0.5086], ["Si", 0.5083, 0.7021, 0.6436], ["Si", 0.369, 0.5345, 0.4816], ["Al", 0.9355, 0.3826, 0.6974], ["O", 0.608, 0.2284, 0.3456], ["Al", 0.0459, 0.0117, 0.3146], ["O", 0.6884, 0.1072, 0.4116], ["Al", 0.2785, 0.2451, 0.6561], ["O", 0.5132, 0.1664, 0.559], ["Al", 0.4373, 0.8506, 0.2882], ["N", 0.0927, 0.9046, 0.6832], ["Al", 0.9674, 0.9077, 0.7272], ["Si", 0.214, 0.5281, 0.8531], ["N", 0.2014, 0.1644, 0.3389], ["N", 0.5414, 0.972, 0.2382], ["N", 0.2913, 0.4179, 0.2881], ["O", 0.8826, 0.0154, 0.5988], ["O", 0.8787, 0.657, 0.3713], ["O", 0.0679, 0.4242, 0.8803], ["O", 0.161, 0.716, 0.7089], ["Si", 0.6059, 0.3201, 0.2996], ["O", 0.3669, 0.5575, 0.7371], ["O", 0.9722, 0.6528, 0.2828], ["Al", 0.7502, 0.7177, 0.8014], ["O", 0.1559, 0.5747, 0.2647], ["O", 0.7381, 0.1138, 0.3106], ["Al", 0.6089, 0.0782, 0.871], ["N", 0.6754, 0.8133, 0.8951], ["O", 0.062, 0.0862, 0.5258], ["Si", 0.7697, 0.0481, 0.7245], ["O", 0.652, 0.8603, 0.2832], ["O", 0.9498, 0.4276, 0.6357], ["O", 0.1639, 0.7489, 0.5224], ["O", 0.1129, 0.5604, 0.4595], ["O", 0.928, 0.5953, 0.5648], ["O", 0.4364, 0.3232, 0.6206], ["Si", 0.0568, 0.7454, 0.5641], ["N", 0.2234, 0.3823, 0.4729], ["O", 0.077, 0.9279, 0.3684], ["O", 0.3448, 0.0612, 0.2273], ["Al", 0.9421, 0.9123, 0.5063], ["N", 0.6588, 0.7909, 0.3815], ["O", 0.3528, 0.5784, 0.8858], ["O", 0.2094, 0.4229, 0.8092], ["Si", 0.2206, 0.4307, 0.7487], ["O", 0.108, 0.1798, 0.638], ["O", 0.8849, 0.9727, 0.3255], ["O", 0.6066, 0.7767, 0.5953], ["Al", 0.0764, 0.0405, 0.5882], ["Al", 0.097, 0.3951, 0.4342], ["O", 0.7747, 0.7212, 0.2977], ["O", 0.3358, 0.7662, 0.4022], ["Si", 0.2564, 0.0066, 0.6649], ["O", 0.852, 0.895, 0.8203], ["O", 0.3006, 0.1404, 0.7043], ["O", 0.2379, 0.6723, 0.8311], ["Si", 0.176, 0.6409, 0.4057], ["Al", 0.5646, 0.0508, 0.6512], ["O", 0.6285, 0.9898, 0.6973], ["N", 0.2579, 0.8415, 0.2978], ["Si", 0.2147, 0.0746, 0.3892], ["O", 0.3424, 0.9706, 0.799], ["Al", 0.7666, 0.8398, 0.44], ["Si", 0.6963, 0.0126, 0.2616], ["O", 0.4163, 0.5931, 0.4251], ["O", 0.7799, 0.166, 0.8817], ["O", 0.7259, 0.4718, 0.3047], ["Al", 0.2041, 0.2213, 0.4919], ["Si", 0.0706, 0.7471, 0.6707], ["O", 0.6397, 0.0332, 0.5947], ["O", 0.3424, 0.2, 0.8025], ["N", 0.0858, 0.9567, 0.2571], ["O", 0.8453, 0.7312, 0.7462], ["O", 0.3336, 0.0411, 0.3882], ["O", 0.873, 0.1954, 0.6941], ["N", 0.7507, 0.8334, 0.5148], ["O", 0.7364, 0.5978, 0.8427], ["O", 0.7597, 0.0474, 0.7842], ["N", 0.2592, 0.0846, 0.6096], ["Al", 0.6987, 0.9131, 0.8286], ["Si", 0.5624, 0.4836, 0.6369], ["Al", 0.474, 0.7205, 0.3824], ["Al", 0.5104, 0.1045, 0.22], ["O", 0.5894, 0.7423, 0.6985], ["O", 0.454, 0.5408, 0.6397], ["O", 0.3274, 0.6385, 0.513], ["N", 0.9211, 0.8154, 0.4497], ["O", 0.398, 0.6925, 0.3182], ["O", 0.0779, 0.9594, 0.8704], ["Si", 0.9928, 0.783, 0.4028], ["O", 0.2411, 0.3008, 0.7278], ["Al", 0.6346, 0.3117, 0.71], ["Al", 0.3678, 0.8361, 0.8126], ["Si", 0.3177, 0.3007, 0.3119], ["O", 0.61, 0.2624, 0.2449], ["Si", 0.1244, 0.6944, 0.2662], ["Al", 0.6691, 0.1699, 0.5524], ["O", 0.8681, 0.9836, 0.7037], ["Al", 0.9373, 0.1128, 0.6531], ["Al", 0.6345, 0.669, 0.5482], ["O", 0.4182, 0.7962, 0.752], ["Si", 0.4436, 0.1341, 0.8047], ["Si", 0.8369, 0.6261, 0.3128], ["Al", 0.7231, 0.9468, 0.5624], ["N", 0.1443, 0.5032, 0.3728], ["H", 0.8522, 0.0274, 0.2004], ["H", 0.9189, 0.1577, 0.2392], ["H", 0.0029, 0.8843, 0.2391], ["H", 0.3685, 0.4762, 0.2641], ["H", 0.686, 0.8674, 0.9269], ["H", 0.1532, 0.9539, 0.8569], ["H", 0.806, 0.576, 0.8486], ["H", 0.7307, 0.7673, 0.9001]]}, "structure_after_r2scan": {"lattice_angstrom": [[11.46, 0.0, 0.0], [-5.73, 9.924, 0.0], [0.0, 0.0, 26.452]], "sites_fractional": [["Mo", 0.1918, 0.63, 0.0606], ["Se", 0.8603, 0.2972, 0.9984], ["Se", 0.8615, 0.3004, 0.1247], ["Mo", 0.3579, 0.9615, 0.061], ["Se", 0.0254, 0.6296, 0.9971], ["Se", 0.0235, 0.6287, 0.1227], ["Mo", 0.1943, 0.1315, 0.0598], ["Se", 0.8588, 0.7974, 0.9979], ["Se", 0.8604, 0.7972, 0.1239], ["Mo", 0.3587, 0.463, 0.0613], ["Se", 0.0258, 0.1314, 0.9977], ["Se", 0.0291, 0.1313, 0.1233], ["Mo", 0.5238, 0.7962, 0.061], ["Se", 0.1926, 0.463, 0.9985], ["Se", 0.1927, 0.4646, 0.1242], ["Mo", 0.5257, 0.2994, 0.0611], ["Se", 0.1937, 0.9634, 0.9972], ["Se", 0.1904, 0.9636, 0.122], ["Mo", 0.6927, 0.6312, 0.061], ["Se", 0.3606, 0.2989, 0.9973], ["Se", 0.3582, 0.2967, 0.1241], ["Mo", 0.8603, 0.964, 0.0611], ["Se", 0.5246, 0.6293, 0.9986], ["Se", 0.5255, 0.6305, 0.1242], ["Mo", 0.6957, 0.1329, 0.0624], ["Se", 0.3583, 0.7964, 0.9975], ["Se", 0.3571, 0.7948, 0.1241], ["Mo", 0.8581, 0.4633, 0.0602], ["Se", 0.5276, 0.1309, 0.9992], ["Se", 0.5259, 0.1308, 0.1233], ["Mo", 0.0254, 0.7966, 0.06], ["Se", 0.6914, 0.4645, 0.9977], ["Se", 0.6932, 0.4654, 0.1238], ["Mo", 0.0261, 0.2978, 0.0615], ["Se", 0.6929, 0.9674, 0.0005], ["Se", 0.6915, 0.9614, 0.1236], ["N", 0.6175, 0.4691, 0.6921], ["Si", 0.803, 0.1289, 0.4513], ["Al", 0.3257, 0.7986, 0.6941], ["O", 0.4898, 0.5578, 0.515], ["O", 0.1565, 0.7906, 0.2138], ["Al", 0.3152, 0.8953, 0.3678], ["O", 0.4923, 0.9601, 0.3455], ["O", 0.7997, 0.334, 0.5533], ["O", 0.9279, 0.2786, 0.4451], ["N", 0.5839, 0.7329, 0.801], ["O", 0.0107, 0.8677, 0.5606], ["O", 0.912, 0.6472, 0.6652], ["Si", 0.4912, 0.7093, 0.7479], ["Si", 0.1727, 0.6187, 0.5161], ["Si", 0.004, 0.0256, 0.8305], ["Si", 0.9276, 0.4597, 0.5776], ["O", 0.1398, 0.7764, 0.6157], ["N", 0.5211, 0.9043, 0.8525], ["Al", 0.4971, 0.7263, 0.8676], ["Si", 0.2307, 0.173, 0.7575], ["O", 0.9961, 0.1498, 0.8551], ["O", 0.0743, 0.4971, 0.5523], ["Si", 0.7419, 0.8329, 0.325], ["O", 0.0862, 0.4273, 0.7239], ["O", 0.611, 0.2206, 0.6576], ["Si", 0.216, 0.9324, 0.2475], ["O", 0.1248, 0.7592, 0.4003], ["Al", 0.9445, 0.2602, 0.8726], ["Si", 0.6333, 0.1066, 0.3552], ["N", 0.0745, 0.0506, 0.7717], ["O", 0.4682, 0.331, 0.3025], ["O", 0.3885, 0.7449, 0.6465], ["O", 0.3355, 0.2488, 0.5276], ["O", 0.5128, 0.1631, 0.8583], ["N", 0.8347, 0.0932, 0.224], ["O", 0.1894, 0.1315, 0.4382], ["O", 0.5466, 0.2111, 0.7603], ["Al", 0.7923, 0.5753, 0.7101], ["O", 0.8115, 0.4256, 0.7268], ["O", 0.8492, 0.0217, 0.4394], ["Al", 0.2335, 0.5368, 0.3127], ["Si", 0.3942, 0.2046, 0.5725], ["O", 0.6591, 0.573, 0.5916], ["O", 0.3696, 0.9669, 0.6704], ["O", 0.728, 0.0908, 0.5084], ["Si", 0.5054, 0.7083, 0.6429], ["Si", 0.3639, 0.5386, 0.482], ["Al", 0.9302, 0.3873, 0.6971], ["O", 0.6035, 0.2284, 0.3443], ["Al", 0.0463, 0.015, 0.3134], ["O", 0.6824, 0.1116, 0.412], ["Al", 0.2739, 0.2488, 0.6551], ["O", 0.5092, 0.1708, 0.5584], ["Al", 0.4338, 0.8525, 0.2882], ["N", 0.0893, 0.908, 0.6837], ["Al", 0.9626, 0.9124, 0.7266], ["Si", 0.2099, 0.5343, 0.8528], ["N", 0.2044, 0.1671, 0.336], ["N", 0.5407, 0.9725, 0.2389], ["N", 0.2936, 0.4237, 0.2876], ["O", 0.8806, 0.0215, 0.5977], ["O", 0.8834, 0.6622, 0.3703], ["O", 0.0628, 0.4306, 0.8794], ["O", 0.1567, 0.7186, 0.7086], ["Si", 0.6072, 0.3226, 0.2982], ["O", 0.3612, 0.5637, 0.7358], ["O", 0.9711, 0.6551, 0.2806], ["Al", 0.7447, 0.7228, 0.8007], ["O", 0.1561, 0.5778, 0.2638], ["O", 0.7354, 0.1122, 0.3116], ["Al", 0.6024, 0.0838, 0.8697], ["N", 0.6706, 0.8179, 0.8946], ["O", 0.0592, 0.0882, 0.5241], ["Si", 0.765, 0.0528, 0.7235], ["O", 0.6555, 0.8605, 0.2812], ["O", 0.9465, 0.4315, 0.6353], ["O", 0.1582, 0.7534, 0.5219], ["O", 0.1078, 0.565, 0.4587], ["O", 0.9231, 0.5991, 0.5648], ["O", 0.4322, 0.3285, 0.6198], ["Si", 0.0521, 0.7492, 0.5643], ["N", 0.2176, 0.3874, 0.4739], ["O", 0.0786, 0.9327, 0.3675], ["O", 0.3463, 0.0642, 0.2277], ["Al", 0.9377, 0.9131, 0.5063], ["N", 0.6567, 0.7916, 0.3806], ["O", 0.3482, 0.585, 0.886], ["O", 0.2076, 0.4294, 0.8092], ["Si", 0.2162, 0.4363, 0.7485], ["O", 0.1039, 0.1847, 0.6376], ["O", 0.885, 0.9717, 0.326], ["O", 0.6041, 0.783, 0.5948], ["Al", 0.0716, 0.0464, 0.5873], ["Al", 0.0926, 0.3987, 0.4338], ["O", 0.7732, 0.7201, 0.297], ["O", 0.3351, 0.7682, 0.4023], ["Si", 0.2515, 0.0108, 0.6645], ["O", 0.8469, 0.9001, 0.8196], ["O", 0.2953, 0.1455, 0.7039], ["O", 0.2343, 0.678, 0.8301], ["Si", 0.1749, 0.6444, 0.4051], ["Al", 0.5603, 0.0558, 0.6505], ["O", 0.6237, 0.9946, 0.6965], ["N", 0.2555, 0.8441, 0.2978], ["Si", 0.2161, 0.0807, 0.3877], ["O", 0.3375, 0.9765, 0.7975], ["Al", 0.7648, 0.8442, 0.439], ["Si", 0.6959, 0.0128, 0.2619], ["O", 0.4149, 0.5964, 0.4256], ["O", 0.7727, 0.1729, 0.8811], ["O", 0.7295, 0.4722, 0.3054], ["Al", 0.2, 0.2255, 0.4906], ["Si", 0.066, 0.7505, 0.6708], ["O", 0.6364, 0.0382, 0.5942], ["O", 0.3375, 0.2067, 0.8021], ["N", 0.0851, 0.9602, 0.2554], ["O", 0.8401, 0.7361, 0.7456], ["O", 0.3333, 0.0447, 0.3887], ["O", 0.8681, 0.2003, 0.6932], ["N", 0.7473, 0.8371, 0.5139], ["O", 0.7296, 0.6049, 0.8433], ["O", 0.7549, 0.0525, 0.7833], ["N", 0.2548, 0.0898, 0.6093], ["Al", 0.6935, 0.9185, 0.8278], ["Si", 0.5582, 0.489, 0.6364], ["Al", 0.4722, 0.7218, 0.3821], ["Al", 0.5115, 0.1058, 0.2205], ["O", 0.5856, 0.7476, 0.698], ["O", 0.4505, 0.5469, 0.6391], ["O", 0.3228, 0.6453, 0.512], ["N", 0.9208, 0.8206, 0.4491], ["O", 0.3966, 0.6954, 0.318], ["O", 0.0728, 0.9711, 0.8712], ["Si", 0.994, 0.7893, 0.4023], ["O", 0.2374, 0.3073, 0.7276], ["Al", 0.6295, 0.3168, 0.7095], ["Al", 0.3633, 0.8425, 0.8116], ["Si", 0.3204, 0.3049, 0.3095], ["O", 0.6137, 0.2653, 0.2436], ["Si", 0.1245, 0.6974, 0.2656], ["Al", 0.665, 0.1735, 0.5517], ["O", 0.8635, 0.9887, 0.7026], ["Al", 0.933, 0.1184, 0.6521], ["Al", 0.6307, 0.6744, 0.5479], ["O", 0.4145, 0.8024, 0.7513], ["Si", 0.4377, 0.14, 0.804], ["Si", 0.8381, 0.6278, 0.3122], ["Al", 0.7204, 0.9522, 0.561], ["N", 0.1426, 0.5064, 0.3725], ["H", 0.8713, 0.0381, 0.2079], ["H", 0.9116, 0.1783, 0.239], ["H", 0.0018, 0.8845, 0.2386], ["H", 0.3732, 0.486, 0.2652], ["H", 0.6818, 0.8743, 0.9257], ["H", 0.1461, 0.9612, 0.8584], ["H", 0.7923, 0.574, 0.8489], ["H", 0.7264, 0.7724, 0.8999]]}, "definitions": "The barrier for holes is the channel's valence edge less the insulator's, and that for electrons is the insulator's conduction edge less the channel's. By our own rule, the glass's valence edge passes over one filled level for every 20 anions, which in oxides usually puts it 0.2 to 0.7 eV under the highest, and with nitrogen can put it further. Its conduction edge passes over up to as many empty levels that are spread over fewer than ten atoms.", "run_times": ["r²SCAN and HSE06 on the channel in our DFT code, 2 runs (3 to 12 atoms): 10 to 58 s each on 16 vCPUs (AMD EPYC).", "melt, quench and vibrations of the glass with PET-MAD, 6 runs (124 atoms): 2,225 to 3,241 s each on 4 vCPUs (AMD EPYC).", "r²SCAN relaxation of the glass in our DFT code, 6 runs (124 atoms): 115 to 308 s each on 16 vCPUs (AMD EPYC, Intel Xeon).", "levels of the glass in our DFT code, once with HSE06 and twice with dielectric-dependent PBE0, 6 runs (124 atoms): 202 to 381 s each on 16 vCPUs (AMD EPYC, Intel Xeon).", "melt and quench of the film with PET-MAD, 16 runs (157 atoms): 2,456 to 3,215 s each on 4 vCPUs (AMD EPYC).", "relaxation of the sheet on the film with PET-MAD and D3, 16 runs (193 atoms): 375 to 791 s each on 4 vCPUs (AMD EPYC).", "r²SCAN+rVV10 relaxation of the stack in our DFT code, 16 runs (193 atoms): 83 to 189 s each on 16 vCPUs (AMD EPYC, Intel Xeon)."]}